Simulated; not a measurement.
{"formula": "Cs2MgBe2S4", "space_group": "C2/m", "property": "spin–orbit splittings at the band edges", "method": {"name": "r²SCAN with spin–orbit coupling", "program": "dft", "known_error": "In our tests on 11 semiconductors with no atom heavier than tellurium, r²SCAN's split-off energies were typically 5% under the measured ones (in Carrier and Wei, arXiv:cond-mat/0403409), while its gaps are usually too narrow, and its spin splittings have had only one test against measurement (Sakano et al., arXiv:1205.3005)."}, "notes": ["The bands, and so the gap, were made self-consistent with spin–orbit coupling, with no atom moved.", "The crystal has an inversion, which with time reversal keeps every level twofold, so no band's spins are split.", "Coordinates of k are in the reciprocal axes of the conventional cell.", "The remaining notes are on the crystal's structure and ground state.", "The gap in r²SCAN is typically 20 to 30% too narrow, by our tests."], "values": {"r²SCAN_gap_without_the_coupling_eV": 3.31, "r²SCAN_gap_with_the_coupling_eV": 3.31, "valence_top_at": "near k = (0.58, 0, −0.42)", "conduction_bottom_at": "zone-boundary point k = (0, 0, 0.5)", "valence_spin_splitting_meV": 0, "valence_spin_splitting_coefficient_α_eV_Å": 0, "conduction_spin_splitting_meV": 0, "conduction_spin_splitting_coefficient_α_eV_Å": 0}, "structure": {"cell": {"a": 14.511, "b": 3.722, "c": 7.88, "beta": 107.51}, "sites": [["Cs", "4i", 0.132, 0, 0.5324], ["Mg", "2a", 0, 0, 0], ["Be", "4i", 0.3252, 0, 0.0253], ["S", "4i", 0.204, 0, 0.1351], ["S", "4i", 0.465, 0, 0.1963]], "relaxed_in": "r²SCAN", "starting_structure": "a calculated one from the Alexandria database"}, "ground_state": {"method": "r²SCAN", "program": "dft", "energy_above_hull_meV_per_atom": 43, "magnetic_order": "none"}, "notes_on_the_results": {"notes": ["Without the coupling, neither edge is a threefold level that lies clear of the other bands, so no split-off energy is given."]}, "run_times": {"this_property": ["r²SCAN+SOC single point with band energies (9 atoms, 60 k-points, with a search for the band edges over many further k-points): 7 s on 16 vCPUs (Intel Xeon)."]}}